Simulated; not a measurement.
{"formula": "Na2Cu2F5", "space_group": "C2/m", "property": "magnetic ground state among collinear orders", "method": {"name": "r²SCAN", "program": "dft", "known_error": "On oxides and halides that come out as metals without a U in our tests, it told rightly whether a magnet has a net moment or is an antiferromagnet in 25 of 44, and gave moments to 32 of 38 that have no magnetic order. Its competing phases and elements may have used any of our builds. Put on one zero, their energies agreed within 0.13 meV per atom in nine of ten, but about one magnetic run in fifty ended in another state."}, "notes": ["The moments are spins alone, and a site's is that within a sphere whose radius is about 0.4 of its atom's shortest bond.", "A label such as F3 counts that element's sites, in the structure's order.", "Without a U, r²SCAN can turn an insulating oxide or halide with moments into a metal.", "r²SCAN can give a metal moments that are too large, or that the real one lacks, and can choose the wrong order."], "caution": "Some of these results are doubtful; see the notes after them.", "values": {"magnetic_order": "antiferromagnetic", "kind_of_order_is_decided_in_this_method": true, "net_moment_μB_per_formula_unit": 0.0, "site_moments_μB": {"Cu": [0.38, -0.38], "F3": [0.05, -0.05]}, "list_of_orders": [{"order": "the ground state's order (spins opposed in all of the Cu–Cu pairs at 2.93 Å, all at 3.84 Å, all at 3.92 Å and none at 3.95 Å)", "energy_meV_per_magnetic_atom": -18.1}, {"order": "spins opposed in all of the Cu–Cu pairs at 2.93 Å, none at 3.84 Å, all at 3.92 Å and none at 3.95 Å", "energy_meV_per_magnetic_atom": -18.0}, {"order": "spins opposed in none of the Cu–Cu pairs at 2.93 Å, none at 3.84 Å, all at 3.92 Å and none at 3.95 Å", "energy_meV_per_magnetic_atom": -17.6}, {"order": "spins opposed in all of the Cu–Cu pairs at 2.93 Å, all at 3.84 Å, none at 3.92 Å and none at 3.95 Å", "energy_meV_per_magnetic_atom": -0.3}, {"order": "parallel spins", "energy_meV_per_magnetic_atom": 0}, {"order": "spins opposed in none of the Cu–Cu pairs at 2.93 Å, half at 3.84 Å, all at 3.92 Å and all at 3.95 Å", "energy_meV_per_magnetic_atom": 41}]}, "structure": {"cell": {"a": 11.758, "b": 3.95, "c": 5.371, "beta": 114.14}, "sites": [["Na", "4i", 0.3773, 0, 0.0751], ["Cu", "4i", 0.0974, 0, 0.3962], ["F", "2a", 0, 0, 0], ["F", "4i", 0.178, 0, 0.7833], ["F", "4i", 0.4071, 0, 0.6321]], "relaxed_in": "r²SCAN", "starting_structure": "a calculated one from the Alexandria database"}, "ground_state": {"method": "r²SCAN", "program": "dft", "energy_above_hull_meV_per_atom": 95}, "notes_on_the_results": {"notes": ["By their coarse meshes of k-points, the list's energies can be several meV off.", "Spins are opposed in all of the Cu–Cu pairs at 2.93 Å and in all at 3.84 Å. The spins form alternating (100) layers, 2.1 to 3.3 Å apart. The pairs that F bridges at over 140° are Cu–F–Cu at 3.92 Å (180°), all opposed; and Cu–F–Cu at 3.95 Å (172°), all parallel.", "This is the lowest state found from 20 collinear starts. The list's distances and energies, per Cu, are from rougher runs with fewer k-points, on one structure close to the final one. With the two compared states relaxed and with the full k-points, this state lies 13.8 meV per Cu below parallel spins. The list leaves out further states, from +2.4 up."]}}